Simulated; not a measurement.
{"formula": "W2MoTe2Se2S2", "space_group": "P3m1", "property": "electronic permittivity and Born charges", "method": {"name": "HSE06 perturbation theory, with the ions held, on the structure from r²SCAN+rVV10", "program": "dft", "known_error": "In our tests of HSE06 on 19 crystals without moments, the electronic permittivity was typically 2% from the measured one, and at worst 35% too low."}, "notes": ["HSE06, or a U, can also open a gap in a crystal that is really a metal, and an insulator's response then doesn't apply to it.", "The structure's stability wasn't tested in HSE06.", "The remaining notes are on the crystal's structure and ground state.", "The ground state's two gaps alone don't show whether spin–orbit coupling has inverted the bands."], "caution": "Some of these results are doubtful; see the notes after them.", "values": {"electronic_permittivity": null, "refractive_index": null, "principal_refractive_indices": null, "birefringence": null, "reflectance_below_the_gap": null, "electronic_polarisability_Å3_per_formula_unit": null, "electronic_permittivity_tensor": null, "born_charges_e": null}, "structure": {"cell": {"a": 3.322, "c": 20.622}, "sites": [["W", "1a", 0, 0, 0], ["W", "1b", "1/3", "2/3", 0.3075], ["Mo", "1a", 0, 0, 0.6442], ["Te", "1b", "1/3", "2/3", 0.5529], ["Te", "1b", "1/3", "2/3", 0.7355], ["Se", "1a", 0, 0, 0.2271], ["Se", "1a", 0, 0, 0.3879], ["S", "1b", "1/3", "2/3", 0.0734], ["S", "1b", "1/3", "2/3", 0.9266]], "relaxed_in": "r²SCAN+rVV10", "starting_structure": "a calculated one from the Alexandria database"}, "ground_state": {"method": "r²SCAN+rVV10", "program": "dft", "energy_above_hull_meV_per_atom": 70, "magnetic_order": "none"}, "notes_on_the_results": {"notes": ["The numbers that follow are only as calculated, and are too unsure to count as results. The response to a field didn't converge with the k-points of our usual mesh, and no finer one was run.", "Electronic permittivity ε∞, with the ions held: 15.16 in the plane of a and b and 5.56 along c, with a mean of 11.96. Well below the gap and above the vibrations, the mean gives a refractive index of 3.458, and the birefringence is 1.535, with the lower index for a field along c.", "Born charges in e, as means over directions, with their range over an element's sites: W −0.99 to −0.40, Mo −2.41, Te +1.20, Se +0.48 to +0.50, S +0.21 to +0.22.", "The crystal has no gap in r²SCAN+rVV10, and a separate run found one of 0.13 eV in HSE06. Band gap in HSE06, with spin–orbit coupling: 0.11 eV, against 0.13 eV without it. With it the least direct gap is 0.25 eV.", "Where the gap without exact exchange is narrow or closed, as it is here, HSE06's electronic permittivity can be far off.", "The remaining notes are on the crystal's structure and ground state.", "The ground state's bands, in r²SCAN+rVV10, touch or overlap only slightly, and that functional can close a real gap."]}, "run_times": {"this_property": ["HSE06 single point (9 atoms, 98 k-points): 22 s on 16 vCPUs (AMD EPYC).", "HSE06 DFPT permittivity and Born charges with their ground state (9 atoms, 98 k-points): 15 min on 32 vCPUs (Intel Xeon).", "Together these used 7.9 vCPU-hours."]}}